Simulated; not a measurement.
{"formula": "Nd2Zr2O7", "space_group": "Fd-3m", "property": "relaxed structure and ground state", "method": {"name": "r²SCAN", "program": "VASP 6.6.1", "in_general": "The crystal is relaxed with density functional theory in VASP, a plane-wave PAW code, using r²SCAN, a meta-GGA functional, with spin. DFT starts from a learned potential's guess (PET-MAD or PET-OMat) where that lies near the starting structure, and from the starting structure too where the guess goes far. A few collinear magnetic orders are tried wherever a moment survives, and the relaxation keeps the starting symmetry unless such an order lowers it. All this is at 0 K, for perfectly ordered crystals, without zero-point energy, spin–orbit coupling, a Hubbard U or long-range dispersion forces. VASP gives the energies, forces and stresses, and our own optimiser moves the atoms and the cell, with the stress corrected for the finite cutoff.", "caveats": ["Holding 4f in the core leaves false steps in formation energy. Beyond La's own error against measurement, our sesquioxides in plain r²SCAN are bound too weakly by 0.4 eV for each Pr, 0.2 for Nd and 0.1 for Sm, Gd or Lu, and too strongly by 0.1 for Tb to Er and 0.25 for Tm.", "The steps are smaller in halides and alloys. The energy above competing phases mostly cancels these steps. A frozen 4f shell overstates the lanthanides' contraction. In our r²SCAN tests against measured cells, insulators' volumes were typically 2% too large with Pr or Nd and 1 to 2% too small with Dy to Tm, against 0.5% too large with Y, La or Lu.", "Our PAW files hold the 4f electrons of Nd in the core, as those of a trivalent ion, so its 4f moments and levels are left out unless a method treats that shell by name."]}, "notes": ["Nd is calculated as trivalent, with its 4f electrons held in the core, so their moment and levels are left out.", "Holding 4f in the core leaves false steps in formation energy. Beyond La's own error against measurement, our sesquioxides in plain r²SCAN are bound too weakly by 0.4 eV for each Pr, 0.2 for Nd and 0.1 for Sm, Gd or Lu, and too strongly by 0.1 for Tb to Er and 0.25 for Tm. The steps are smaller in halides and alloys. The energy above competing phases mostly cancels these steps. A frozen 4f shell overstates the lanthanides' contraction. In our r²SCAN tests against measured cells, insulators' volumes were typically 2% too large with Pr or Nd and 1 to 2% too small with Dy to Tm, against 0.5% too large with Y, La or Lu."], "values": {"volume_Å3_per_atom": 13.94, "density_g_per_cm3": 6.31, "formation_energy_eV_per_atom": -3.764, "band_gap_eV": 4.09, "least_direct_gap_eV": 4.11, "magnetic_order_without_4f_moments": "none"}, "structure": {"origin_choice": 2, "cell": {"a": 10.706}, "sites": [["Nd", "16c", 0, 0, 0], ["Zr", "16d", 0.5, 0.5, 0.5], ["O", "8a", 0.125, 0.125, 0.125], ["O", "48f", 0.4156, 0.125, 0.125]], "relaxed_in": "r²SCAN", "starting_structure": "a measured one from the Crystallography Open Database", "before_relaxation": {"space_group": "Fd-3m", "origin_choice": 2, "cell": {"a": 10.684}, "sites": [["Nd", "16c", 0, 0, 0], ["Zr", "16d", 0.5, 0.5, 0.5], ["O", "8a", 0.125, 0.125, 0.125], ["O", "48f", 0.4154, 0.125, 0.125]]}}, "measured": ["Measured at an unlisted temperature: a = 10.684 Å (Physica Status Solidi, Sectio B: Basic Research 101, 765, 1980; COD 1530978). The relaxed volume is 0.6% larger. In the measured cell, the relaxed fractional coordinates put every atom within 0.01 Å of its measured place."], "notes_on_the_results": {"notes": ["Relaxed Nd₂Zr₂O₇: space group Fd-3m, 22 atoms in the primitive cell, 13.94 Å³ per atom, 6.31 g/cm³", "Neighbours: Nd has 8 O (2 at 2.32 and 6 at 2.59 Å). Zr has 6 O at 2.10 Å [ZrO₆ octahedron, angles 82 to 98°]. O1 has 4 Nd at 2.32 Å. O2 has 2 Zr at 2.10 Å (129° apart) and 2 Nd at 2.59 Å. The shortest Nd–Nd distance is 3.79 Å, Nd–Zr 3.79 Å and Zr–Zr 3.79 Å.", "Formation energy: −3.764 eV per atom, from double hcp Nd (space group P6_3/mmc), ω-Zr (space group P6/mmm, lower in r²SCAN than its usual form) and O₂ molecules.", "Magnetism: no moments survive from a start with parallel spins. Nd's 4f moment is left out, since its 4f electrons are held in the core.", "Band gap (r²SCAN): 4.09 eV, indirect, from X to Γ. The least direct gap is 4.11 eV, at Γ."]}, "run_times": {"this_calculation": ["The learned potential PET-OMat, first guess at the structure, which DFT may not use (22 atoms): 9 s on 4 vCPUs (AMD EPYC).", "VASP, r²SCAN single point, 2 runs (22 atoms): 3.5 min (16 k-points, spin-polarised, light settings) and 5.4 min (4×4×4 k-mesh) on 4 vCPUs.", "The learned potential PET-OMat, finite-difference Hessian to precondition DFT's relaxation (22 atoms): 9 s on 4 vCPUs (Intel Xeon).", "VASP, r²SCAN relaxation (22 atoms, 16 k-points, 2 steps): 5.9 min on 4 vCPUs (AMD EPYC).", "VASP, r²SCAN single point with band energies (22 atoms, 3×3×3 k-mesh, bands at 25 k-points): 8.0 min on 4 vCPUs (Intel Xeon).", "Together these used 93 vCPU-minutes."]}}